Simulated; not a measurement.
{"material": "amorphous Lu₀.₈Si₀.₂O₀.₉₇N₀.₄₂ on GaN", "family": "amorphous insulators on GaN and silicon carbide", "design": {"channel": "GaN", "host": "Lu", "guest": "Si", "share": 0.2, "nitrogen": 0.3}, "what": "one periodic stack of amorphous Lu₀.₈Si₀.₂O₀.₉₇N₀.₄₂ and GaN(0001), with two interfaces", "formula": "Ga120Lu38H18N142O51Si9", "method": "Quenched from the melt with the learned potential PET-MAD, and partly relaxed in r²SCAN with the channel's inner planes held. The barriers use this stack's line-up, HSE06 edges for the channel, and dielectric-dependent PBE0 edges for the vibrating glass. The channel is two mirrored halves, whose backs are capped with hydrogen and face each other across a gap.", "check_against_measurements": {"summary": "Barriers for holes were compared with 18 photoemission values from three groups, mostly of simple oxides on GaN. A change of insulator within one group's values was 0.63 eV off, against 1.03 eV for predicting no change, but among the metal oxides alone it was hardly better than predicting no change. Barriers for electrons failed the same check (1.6 eV off, no better than no change), and oxynitrides, the interface's own dipole and the other properties are unchecked.", "properties": {"barrier for holes": {"bar": "missed, with an error in a change of 0.63 eV, where 0.5 was allowed and predicting no change gives 1.03", "least_change_taken_as_resolved": "0.65 eV"}}, "failed": {"barrier for electrons": "an error in a change of 1.63 eV, against a bar of 0.50 and 1.60 for predicting no change"}}, "known_limit": "Against 12 measured cases on GaN and SiC, ten of this method's conduction edges were within about 0.8 eV, as often high as low. MgO's was about 3 eV too low, and that of an oxide of Al and Ti 1.5 eV too high. So a change in the barrier for electrons between insulators was no better than predicting none.", "caveats": ["By our own rule, a cell is partly crystallised if its cations' strongest Bragg peak is over half a perfect crystal's. Glassy ones have 0.15 to 0.4 of it, and some lie between.", "The hybrid's gaps of these glasses can miss those of real films by about 2 eV either way. Silica's is 9.9 eV against a measured 8.9 (Afanas'ev and Stesmans, 2000), and MgO's barriers on GaN are 2.3 eV for holes and 0.1 for electrons, against a measured 1.2 and 2.8 (Supardan and colleagues, 2019)."], "quench_ps": 13.8, "partly_crystallised": false, "strongest_bragg_peak_of_the_cations": 0.33, "barriers_ev": {"electrons": 0.745, "holes": 0.293}, "r2scan_gap_at_one_k_point_ev": 1.582, "largest_force_left_ev_angstrom": 0.304, "structure_from_learned_potential": {"lattice_angstrom": [[9.567, 5.524, 0.0], [-9.567, 5.524, 0.0], [0.0, 0.0, 46.166]], "sites_fractional": [["Ga", 0.9824, 0.4929, 0.6073], ["Ga", 0.1632, 0.8186, 0.6125], ["Ga", 0.9958, 0.9942, 0.6128], ["Ga", 0.1556, 0.3349, 0.6069], ["Ga", 0.333, 0.666, 0.6066], ["Ga", 0.3203, 0.1558, 0.6108], ["Ga", 0.4971, 0.4917, 0.5974], ["Ga", 0.6628, 0.8373, 0.6032], ["Ga", 0.496, 0.0014, 0.6087], ["Ga", 0.6622, 0.3274, 0.6075], ["Ga", 0.8134, 0.6579, 0.6072], ["Ga", 0.8297, 0.1589, 0.6059], ["N", 0.1592, 0.6543, 0.5945], ["N", 0.3237, 0.9922, 0.5951], ["N", 0.159, 0.1655, 0.5955], ["N", 0.3295, 0.4962, 0.5932], ["N", 0.4933, 0.8351, 0.5929], ["N", 0.4916, 0.3213, 0.5939], ["N", 0.657, 0.6668, 0.5905], ["N", 0.836, 0.9962, 0.5927], ["N", 0.6632, 0.1624, 0.5934], ["N", 0.8219, 0.4971, 0.5929], ["N", 0.993, 0.8239, 0.5973], ["N", 0.99, 0.3316, 0.5929], ["Ga", 0.165, 0.6659, 0.552], ["Ga", 0.3316, 0.9983, 0.5527], ["Ga", 0.1653, 0.1656, 0.5528], ["Ga", 0.3306, 0.4998, 0.5501], ["Ga", 0.4987, 0.8344, 0.5509], ["Ga", 0.4988, 0.3282, 0.5506], ["Ga", 0.6681, 0.6686, 0.549], ["Ga", 0.8359, 0.0005, 0.551], ["Ga", 0.6661, 0.1654, 0.5514], ["Ga", 0.8323, 0.4998, 0.551], ["Ga", 0.0003, 0.8332, 0.5534], ["Ga", 0.9985, 0.3334, 0.551], ["N", 0.0, 0.5, 0.5376], ["N", 0.1667, 0.8333, 0.5376], ["N", 0.0, 0.0, 0.5376], ["N", 0.1667, 0.3333, 0.5376], ["N", 0.3333, 0.6667, 0.5376], ["N", 0.3333, 0.1667, 0.5376], ["N", 0.5, 0.5, 0.5376], ["N", 0.6667, 0.8333, 0.5376], ["N", 0.5, 0.0, 0.5376], ["N", 0.6667, 0.3333, 0.5376], ["N", 0.8333, 0.6667, 0.5376], ["N", 0.8333, 0.1667, 0.5376], ["Ga", 0.0, 0.5, 0.4952], ["Ga", 0.1667, 0.8333, 0.4952], ["Ga", 0.0, 0.0, 0.4952], ["Ga", 0.1667, 0.3333, 0.4952], ["Ga", 0.3333, 0.6667, 0.4952], ["Ga", 0.3333, 0.1667, 0.4952], ["Ga", 0.5, 0.5, 0.4952], ["Ga", 0.6667, 0.8333, 0.4952], ["Ga", 0.5, 0.0, 0.4952], ["Ga", 0.6667, 0.3333, 0.4952], ["Ga", 0.8333, 0.6667, 0.4952], ["Ga", 0.8333, 0.1667, 0.4952], ["N", 0.1667, 0.6667, 0.4814], ["N", 0.3333, 1.0, 0.4814], ["N", 0.1667, 0.1667, 0.4814], ["N", 0.3333, 0.5, 0.4814], ["N", 0.5, 0.8333, 0.4814], ["N", 0.5, 0.3333, 0.4814], ["N", 0.6667, 0.6667, 0.4814], ["N", 0.8333, 1.0, 0.4814], ["N", 0.6667, 0.1667, 0.4814], ["N", 0.8333, 0.5, 0.4814], ["N", 0.0, 0.8333, 0.4814], ["N", 1.0, 0.3333, 0.4814], ["Ga", 0.1667, 0.6667, 0.439], ["Ga", 0.3333, 1.0, 0.439], ["Ga", 0.1667, 0.1667, 0.439], ["Ga", 0.3333, 0.5, 0.439], ["Ga", 0.5, 0.8333, 0.439], ["Ga", 0.5, 0.3333, 0.439], ["Ga", 0.6667, 0.6667, 0.439], ["Ga", 0.8333, 1.0, 0.439], ["Ga", 0.6667, 0.1667, 0.439], ["Ga", 0.8333, 0.5, 0.439], ["Ga", 0.0, 0.8333, 0.439], ["Ga", 1.0, 0.3333, 0.439], ["N", 0.0, 0.5, 0.4251], ["N", 0.1667, 0.8333, 0.4251], ["N", 0.0, 0.0, 0.4251], ["N", 0.1667, 0.3333, 0.4251], ["N", 0.3333, 0.6667, 0.4251], ["N", 0.3333, 0.1667, 0.4251], ["N", 0.5, 0.5, 0.4251], ["N", 0.6667, 0.8333, 0.4251], ["N", 0.5, 0.0, 0.4251], ["N", 0.6667, 0.3333, 0.4251], ["N", 0.8333, 0.6667, 0.4251], ["N", 0.8333, 0.1667, 0.4251], ["Ga", 0.0, 0.5, 0.3827], ["Ga", 0.1667, 0.8333, 0.3827], ["Ga", 0.0, 0.0, 0.3827], ["Ga", 0.1667, 0.3333, 0.3827], ["Ga", 0.3333, 0.6667, 0.3827], ["Ga", 0.3333, 0.1667, 0.3827], ["Ga", 0.5, 0.5, 0.3827], ["Ga", 0.6667, 0.8333, 0.3827], ["Ga", 0.5, 0.0, 0.3827], ["Ga", 0.6667, 0.3333, 0.3827], ["Ga", 0.8333, 0.6667, 0.3827], ["Ga", 0.8333, 0.1667, 0.3827], ["N", 0.1667, 0.6667, 0.3689], ["N", 0.3333, 1.0, 0.3689], ["N", 0.1667, 0.1667, 0.3689], ["N", 0.3333, 0.5, 0.3689], ["N", 0.5, 0.8333, 0.3689], ["N", 0.5, 0.3333, 0.3689], ["N", 0.6667, 0.6667, 0.3689], ["N", 0.8333, 1.0, 0.3689], ["N", 0.6667, 0.1667, 0.3689], ["N", 0.8333, 0.5, 0.3689], ["N", 0.0, 0.8333, 0.3689], ["N", 1.0, 0.3333, 0.3689], ["H", 0.3333, 1.0, 0.3468], ["H", 0.1667, 0.1667, 0.3468], ["H", 0.3333, 0.5, 0.3468], ["H", 0.5, 0.8333, 0.3468], ["H", 0.6667, 0.6667, 0.3468], ["H", 0.6667, 0.1667, 0.3468], ["H", 0.8333, 0.5, 0.3468], ["H", 0.0, 0.8333, 0.3468], ["H", 1.0, 0.3333, 0.3468], ["Ga", 0.0036, 0.5054, 0.999], ["Ga", 0.1774, 0.8456, 0.9984], ["Ga", 0.0032, 0.0008, 0.9978], ["Ga", 0.1942, 0.3471, 0.9997], ["Ga", 0.3323, 0.6782, 0.9991], ["Ga", 0.3359, 0.1713, 0.007], ["Ga", 0.4863, 0.4873, 0.001], ["Ga", 0.6484, 0.8114, 0.002], ["Ga", 0.5108, 0.0071, 0.0026], ["Ga", 0.6703, 0.3353, 0.9994], ["Ga", 0.8373, 0.6694, 0.9994], ["Ga", 0.8467, 0.1708, 0.9964], ["N", 0.1658, 0.675, 0.0135], ["N", 0.3406, 0.0061, 0.0151], ["N", 0.1646, 0.166, 0.014], ["N", 0.3392, 0.5173, 0.0162], ["N", 0.4982, 0.8354, 0.0155], ["N", 0.5042, 0.3335, 0.0161], ["N", 0.6632, 0.6527, 0.0141], ["N", 0.8289, 0.9903, 0.0108], ["N", 0.6816, 0.1737, 0.0139], ["N", 0.8373, 0.5026, 0.0134], ["N", 0.0057, 0.8382, 0.0127], ["N", 0.0145, 0.3395, 0.0113], ["Ga", 0.1667, 0.6675, 0.0558], ["Ga", 0.3337, 0.9989, 0.0574], ["Ga", 0.1644, 0.1663, 0.0571], ["Ga", 0.334, 0.5027, 0.0573], ["Ga", 0.499, 0.8325, 0.0571], ["Ga", 0.5024, 0.3349, 0.0578], ["Ga", 0.6666, 0.6644, 0.0564], ["Ga", 0.8325, 0.9991, 0.055], ["Ga", 0.6697, 0.1684, 0.056], ["Ga", 0.8342, 0.5005, 0.0558], ["Ga", 0.0011, 0.834, 0.0555], ["Ga", 0.0017, 0.3343, 0.055], ["N", 0.0, 0.5, 0.0701], ["N", 0.1667, 0.8333, 0.0701], ["N", 0.0, 0.0, 0.0701], ["N", 0.1667, 0.3333, 0.0701], ["N", 0.3333, 0.6667, 0.0701], ["N", 0.3333, 0.1667, 0.0701], ["N", 0.5, 0.5, 0.0701], ["N", 0.6667, 0.8333, 0.0701], ["N", 0.5, 0.0, 0.0701], ["N", 0.6667, 0.3333, 0.0701], ["N", 0.8333, 0.6667, 0.0701], ["N", 0.8333, 0.1667, 0.0701], ["Ga", 0.0, 0.5, 0.1125], ["Ga", 0.1667, 0.8333, 0.1125], ["Ga", 0.0, 0.0, 0.1125], ["Ga", 0.1667, 0.3333, 0.1125], ["Ga", 0.3333, 0.6667, 0.1125], ["Ga", 0.3333, 0.1667, 0.1125], ["Ga", 0.5, 0.5, 0.1125], ["Ga", 0.6667, 0.8333, 0.1125], ["Ga", 0.5, 0.0, 0.1125], ["Ga", 0.6667, 0.3333, 0.1125], ["Ga", 0.8333, 0.6667, 0.1125], ["Ga", 0.8333, 0.1667, 0.1125], ["N", 0.1667, 0.6667, 0.1264], ["N", 0.3333, 1.0, 0.1264], ["N", 0.1667, 0.1667, 0.1264], ["N", 0.3333, 0.5, 0.1264], ["N", 0.5, 0.8333, 0.1264], ["N", 0.5, 0.3333, 0.1264], ["N", 0.6667, 0.6667, 0.1264], ["N", 0.8333, 1.0, 0.1264], ["N", 0.6667, 0.1667, 0.1264], ["N", 0.8333, 0.5, 0.1264], ["N", 0.0, 0.8333, 0.1264], ["N", 1.0, 0.3333, 0.1264], ["Ga", 0.1667, 0.6667, 0.1688], ["Ga", 0.3333, 1.0, 0.1688], ["Ga", 0.1667, 0.1667, 0.1688], ["Ga", 0.3333, 0.5, 0.1688], ["Ga", 0.5, 0.8333, 0.1688], ["Ga", 0.5, 0.3333, 0.1688], ["Ga", 0.6667, 0.6667, 0.1688], ["Ga", 0.8333, 1.0, 0.1688], ["Ga", 0.6667, 0.1667, 0.1688], ["Ga", 0.8333, 0.5, 0.1688], ["Ga", 0.0, 0.8333, 0.1688], ["Ga", 1.0, 0.3333, 0.1688], ["N", 0.0, 0.5, 0.1826], ["N", 0.1667, 0.8333, 0.1826], ["N", 0.0, 0.0, 0.1826], ["N", 0.1667, 0.3333, 0.1826], ["N", 0.3333, 0.6667, 0.1826], ["N", 0.3333, 0.1667, 0.1826], ["N", 0.5, 0.5, 0.1826], ["N", 0.6667, 0.8333, 0.1826], ["N", 0.5, 0.0, 0.1826], ["N", 0.6667, 0.3333, 0.1826], ["N", 0.8333, 0.6667, 0.1826], ["N", 0.8333, 0.1667, 0.1826], ["Ga", 0.0, 0.5, 0.225], ["Ga", 0.1667, 0.8333, 0.225], ["Ga", 0.0, 0.0, 0.225], ["Ga", 0.1667, 0.3333, 0.225], ["Ga", 0.3333, 0.6667, 0.225], ["Ga", 0.3333, 0.1667, 0.225], ["Ga", 0.5, 0.5, 0.225], ["Ga", 0.6667, 0.8333, 0.225], ["Ga", 0.5, 0.0, 0.225], ["Ga", 0.6667, 0.3333, 0.225], ["Ga", 0.8333, 0.6667, 0.225], ["Ga", 0.8333, 0.1667, 0.225], ["N", 0.1667, 0.6667, 0.2389], ["N", 0.3333, 1.0, 0.2389], ["N", 0.1667, 0.1667, 0.2389], ["N", 0.3333, 0.5, 0.2389], ["N", 0.5, 0.8333, 0.2389], ["N", 0.5, 0.3333, 0.2389], ["N", 0.6667, 0.6667, 0.2389], ["N", 0.8333, 1.0, 0.2389], ["N", 0.6667, 0.1667, 0.2389], ["N", 0.8333, 0.5, 0.2389], ["N", 0.0, 0.8333, 0.2389], ["N", 1.0, 0.3333, 0.2389], ["H", 0.3333, 1.0, 0.261], ["H", 0.1667, 0.1667, 0.261], ["H", 0.3333, 0.5, 0.261], ["H", 0.5, 0.8333, 0.261], ["H", 0.6667, 0.6667, 0.261], ["H", 0.6667, 0.1667, 0.261], ["H", 0.8333, 0.5, 0.261], ["H", 0.0, 0.8333, 0.261], ["H", 1.0, 0.3333, 0.261], ["O", 0.6643, 0.3154, 0.6472], ["Si", 0.6425, 0.7155, 0.717], ["O", 0.4161, 0.2728, 0.7185], ["Lu", 0.2783, 0.0683, 0.7413], ["N", 0.6089, 0.0921, 0.8574], ["N", 0.1058, 0.5617, 0.8466], ["Lu", 0.1729, 0.219, 0.6682], ["Lu", 0.7834, 0.5136, 0.9333], ["N", 0.7896, 0.3218, 0.7567], ["Lu", 0.4013, 0.8376, 0.6758], ["Si", 0.9152, 0.456, 0.7366], ["N", 0.297, 0.287, 0.9057], ["Lu", 0.7802, 0.4584, 0.8641], ["Lu", 0.6181, 0.357, 0.7402], ["N", 0.3112, 0.6869, 0.9581], ["Si", 0.4017, 0.413, 0.7161], ["O", 0.7411, 0.8334, 0.7403], ["Lu", 0.1308, 0.4129, 0.8775], ["Lu", 0.786, 0.1014, 0.8803], ["Lu", 0.415, 0.6147, 0.7623], ["N", 0.3058, 0.1466, 0.6516], ["O", 0.7527, 0.7049, 0.6944], ["O", 0.8374, 0.5479, 0.7249], ["Lu", 0.8877, 0.7503, 0.7405], ["O", 0.7507, 0.085, 0.7013], ["Lu", 0.1588, 0.1268, 0.877], ["O", 0.0096, 0.0067, 0.9555], ["N", 0.1751, 0.1499, 0.7709], ["O", 0.5089, 0.0184, 0.6491], ["Si", 0.1542, 0.5935, 0.9399], ["O", 0.6993, 0.5849, 0.6416], ["Lu", 0.4714, 0.453, 0.8789], ["O", 0.5175, 0.0083, 0.9635], ["Lu", 0.1412, 0.55, 0.6667], ["O", 0.2527, 0.6641, 0.7021], ["O", 0.6711, 0.0482, 0.7871], ["O", 0.0682, 0.9129, 0.8895], ["O", 0.3938, 0.7858, 0.7535], ["O", 0.7996, 0.4385, 0.8187], ["O", 0.3615, 0.6584, 0.6465], ["O", 0.2622, 0.4999, 0.7921], ["O", 0.1375, 0.1437, 0.7126], ["O", 0.6828, 0.8681, 0.862], ["O", 0.6021, 0.7505, 0.9633], ["O", 0.308, 0.444, 0.8499], ["Lu", 0.2813, 0.3193, 0.8035], ["Lu", 0.1192, 0.741, 0.8719], ["Lu", 0.3133, 0.6195, 0.8296], ["N", 0.4972, 0.3429, 0.8037], ["Si", 0.579, 0.1903, 0.883], ["N", 0.6498, 0.3338, 0.9594], ["Lu", 0.8628, 0.8033, 0.8631], ["O", 0.9625, 0.4233, 0.7047], ["Lu", 0.5369, 0.6274, 0.6595], ["O", 0.0828, 0.8555, 0.72], ["N", 0.0034, 0.9986, 0.6544], ["O", 0.2161, 0.9066, 0.9594], ["O", 0.4888, 0.6614, 0.8961], ["O", 0.1422, 0.3691, 0.6462], ["O", 0.859, 0.6951, 0.959], ["O", 0.8996, 0.6278, 0.8921], ["Lu", 0.2008, 0.7522, 0.7353], ["Lu", 0.3798, 0.8937, 0.9308], ["O", 0.0296, 0.7716, 0.8328], ["O", 0.9369, 0.4793, 0.6482], ["Lu", 0.0361, 0.8435, 0.9342], ["O", 0.5624, 0.6769, 0.7973], ["N", 0.5443, 0.5507, 0.7325], ["O", 0.4971, 0.1456, 0.7606], ["O", 0.381, 0.4341, 0.6824], ["Lu", 0.6802, 0.888, 0.8148], ["O", 0.6879, 0.5912, 0.8523], ["Lu", 0.8051, 0.9659, 0.6715], ["O", 0.9935, 0.2263, 0.7474], ["Lu", 0.1467, 0.9294, 0.6747], ["N", 0.171, 0.4681, 0.9225], ["N", 0.8675, 0.1636, 0.9554], ["O", 0.0063, 0.5347, 0.9582], ["Si", 0.4262, 0.2176, 0.8316], ["N", 0.7482, 0.2929, 0.8964], ["O", 0.4785, 0.1209, 0.9122], ["Lu", 0.7834, 0.1189, 0.7461], ["O", 0.5519, 0.7602, 0.6964], ["O", 0.8373, 0.1392, 0.6452], ["O", 0.773, 0.8148, 0.9072], ["O", 0.5824, 0.48, 0.9191], ["N", 0.0087, 0.1929, 0.8883], ["Lu", 0.7798, 0.9314, 0.9463], ["N", 0.4465, 0.8421, 0.8225], ["Lu", 0.4814, 0.1688, 0.6743], ["Lu", 0.6651, 0.24, 0.7981], ["Si", 0.6293, 0.8157, 0.8953], ["O", 0.3475, 0.9802, 0.7018], ["O", 0.6651, 0.3233, 0.6987], ["Si", 0.4534, 0.9612, 0.8458], ["O", 0.1596, 0.7175, 0.9177], ["Lu", 0.4133, 0.573, 0.9402], ["N", 0.8925, 0.9298, 0.823], ["O", 0.2699, 0.3903, 0.737], ["O", 0.0452, 0.5701, 0.757], ["O", 0.4353, 0.0754, 0.8208], ["N", 0.2495, 0.1529, 0.8339], ["Lu", 0.0866, 0.2444, 0.9344], ["N", 0.1789, 0.7785, 0.6525], ["O", 0.216, 0.895, 0.7733], ["N", 0.3419, 0.374, 0.9682], ["O", 0.6565, 0.8298, 0.6428], ["N", 0.6359, 0.9534, 0.9135], ["N", 0.5288, 0.2885, 0.8623], ["Lu", 0.9986, 0.6015, 0.8048], ["Lu", 0.8068, 0.2627, 0.6744], ["Lu", 0.0905, 0.9678, 0.8072], ["O", 0.8596, 0.6655, 0.7818], ["Lu", 0.4292, 0.943, 0.7827], ["O", 0.3374, 0.8988, 0.8712], ["Lu", 0.6701, 0.566, 0.807], ["Lu", 0.6851, 0.1744, 0.9405], ["Si", 0.1322, 0.2206, 0.7431], ["Lu", 0.4407, 0.2843, 0.9381], ["Lu", 0.7872, 0.52, 0.6742]]}, "structure_after_r2scan": {"lattice_angstrom": [[9.567, 5.524, 0.0], [-9.567, 5.524, 0.0], [0.0, 0.0, 46.166]], "sites_fractional": [["Ga", 0.9823, 0.4936, 0.6074], ["Ga", 0.1646, 0.8196, 0.6129], ["Ga", 0.995, 0.9956, 0.6134], ["Ga", 0.1593, 0.3388, 0.6074], ["Ga", 0.3341, 0.6658, 0.6065], ["Ga", 0.3205, 0.1582, 0.611], ["Ga", 0.5126, 0.4951, 0.603], ["Ga", 0.6625, 0.8367, 0.6037], ["Ga", 0.4957, 0.0012, 0.6085], ["Ga", 0.66, 0.3237, 0.6068], ["Ga", 0.8163, 0.6611, 0.604], ["Ga", 0.8312, 0.16, 0.6062], ["N", 0.1598, 0.6546, 0.5946], ["N", 0.3241, 0.9935, 0.5952], ["N", 0.1584, 0.167, 0.5957], ["N", 0.3391, 0.498, 0.5948], ["N", 0.4937, 0.8353, 0.5929], ["N", 0.4918, 0.3198, 0.5934], ["N", 0.6619, 0.6712, 0.5896], ["N", 0.8355, 0.9968, 0.5931], ["N", 0.6644, 0.161, 0.5931], ["N", 0.8208, 0.4966, 0.5927], ["N", 0.9956, 0.8266, 0.597], ["N", 0.9917, 0.3333, 0.593], ["Ga", 0.1654, 0.6659, 0.5521], ["Ga", 0.3318, 0.9989, 0.5529], ["Ga", 0.1654, 0.166, 0.553], ["Ga", 0.3337, 0.4995, 0.5515], ["Ga", 0.499, 0.8346, 0.551], ["Ga", 0.4981, 0.3295, 0.5511], ["Ga", 0.6666, 0.6679, 0.5488], ["Ga", 0.8357, 0.0004, 0.5514], ["Ga", 0.6661, 0.1651, 0.5514], ["Ga", 0.8321, 0.4993, 0.5508], ["Ga", 0.001, 0.8342, 0.5532], ["Ga", 0.9988, 0.3335, 0.5512], ["N", 0.0, 0.5, 0.5376], ["N", 0.1667, 0.8333, 0.5376], ["N", 0.0, 0.0, 0.5376], ["N", 0.1667, 0.3333, 0.5376], ["N", 0.3333, 0.6667, 0.5376], ["N", 0.3333, 0.1667, 0.5376], ["N", 0.5, 0.5, 0.5376], ["N", 0.6667, 0.8333, 0.5376], ["N", 0.5, 0.0, 0.5376], ["N", 0.6667, 0.3333, 0.5376], ["N", 0.8333, 0.6667, 0.5376], ["N", 0.8333, 0.1667, 0.5376], ["Ga", 0.0, 0.5, 0.4952], ["Ga", 0.1667, 0.8333, 0.4952], ["Ga", 0.0, 0.0, 0.4952], ["Ga", 0.1667, 0.3333, 0.4952], ["Ga", 0.3333, 0.6667, 0.4952], ["Ga", 0.3333, 0.1667, 0.4952], ["Ga", 0.5, 0.5, 0.4952], ["Ga", 0.6667, 0.8333, 0.4952], ["Ga", 0.5, 0.0, 0.4952], ["Ga", 0.6667, 0.3333, 0.4952], ["Ga", 0.8333, 0.6667, 0.4952], ["Ga", 0.8333, 0.1667, 0.4952], ["N", 0.1667, 0.6667, 0.4814], ["N", 0.3333, 1.0, 0.4814], ["N", 0.1667, 0.1667, 0.4814], ["N", 0.3333, 0.5, 0.4814], ["N", 0.5, 0.8333, 0.4814], ["N", 0.5, 0.3333, 0.4814], ["N", 0.6667, 0.6667, 0.4814], ["N", 0.8333, 1.0, 0.4814], ["N", 0.6667, 0.1667, 0.4814], ["N", 0.8333, 0.5, 0.4814], ["N", 0.0, 0.8333, 0.4814], ["N", 1.0, 0.3333, 0.4814], ["Ga", 0.1667, 0.6667, 0.439], ["Ga", 0.3333, 1.0, 0.439], ["Ga", 0.1667, 0.1667, 0.439], ["Ga", 0.3333, 0.5, 0.439], ["Ga", 0.5, 0.8333, 0.439], ["Ga", 0.5, 0.3333, 0.439], ["Ga", 0.6667, 0.6667, 0.439], ["Ga", 0.8333, 1.0, 0.439], ["Ga", 0.6667, 0.1667, 0.439], ["Ga", 0.8333, 0.5, 0.439], ["Ga", 0.0, 0.8333, 0.439], ["Ga", 1.0, 0.3333, 0.439], ["N", 0.0, 0.5, 0.4251], ["N", 0.1667, 0.8333, 0.4251], ["N", 0.0, 0.0, 0.4251], ["N", 0.1667, 0.3333, 0.4251], ["N", 0.3333, 0.6667, 0.4251], ["N", 0.3333, 0.1667, 0.4251], ["N", 0.5, 0.5, 0.4251], ["N", 0.6667, 0.8333, 0.4251], ["N", 0.5, 0.0, 0.4251], ["N", 0.6667, 0.3333, 0.4251], ["N", 0.8333, 0.6667, 0.4251], ["N", 0.8333, 0.1667, 0.4251], ["Ga", 0.0, 0.5, 0.3827], ["Ga", 0.1667, 0.8333, 0.3827], ["Ga", 0.0, 0.0, 0.3827], ["Ga", 0.1667, 0.3333, 0.3827], ["Ga", 0.3333, 0.6667, 0.3827], ["Ga", 0.3333, 0.1667, 0.3827], ["Ga", 0.5, 0.5, 0.3827], ["Ga", 0.6667, 0.8333, 0.3827], ["Ga", 0.5, 0.0, 0.3827], ["Ga", 0.6667, 0.3333, 0.3827], ["Ga", 0.8333, 0.6667, 0.3827], ["Ga", 0.8333, 0.1667, 0.3827], ["N", 0.1667, 0.6667, 0.3689], ["N", 0.3333, 1.0, 0.3689], ["N", 0.1667, 0.1667, 0.3689], ["N", 0.3333, 0.5, 0.3689], ["N", 0.5, 0.8333, 0.3689], ["N", 0.5, 0.3333, 0.3689], ["N", 0.6667, 0.6667, 0.3689], ["N", 0.8333, 1.0, 0.3689], ["N", 0.6667, 0.1667, 0.3689], ["N", 0.8333, 0.5, 0.3689], ["N", 0.0, 0.8333, 0.3689], ["N", 1.0, 0.3333, 0.3689], ["H", 0.3333, 1.0, 0.3468], ["H", 0.1667, 0.1667, 0.3468], ["H", 0.3333, 0.5, 0.3468], ["H", 0.5, 0.8333, 0.3468], ["H", 0.6667, 0.6667, 0.3468], ["H", 0.6667, 0.1667, 0.3468], ["H", 0.8333, 0.5, 0.3468], ["H", 0.0, 0.8333, 0.3468], ["H", 1.0, 0.3333, 0.3468], ["Ga", 0.0077, 0.5096, 0.9991], ["Ga", 0.1828, 0.8496, 0.9986], ["Ga", 0.0027, 0.9996, 0.9986], ["Ga", 0.1927, 0.3445, 0.0011], ["Ga", 0.3362, 0.6809, 0.9992], ["Ga", 0.3372, 0.1817, 0.0033], ["Ga", 0.491, 0.4871, 0.0023], ["Ga", 0.6507, 0.8135, 0.0021], ["Ga", 0.5127, 0.0108, 0.0016], ["Ga", 0.6734, 0.3358, 0.999], ["Ga", 0.8392, 0.6693, 0.9996], ["Ga", 0.8474, 0.1706, 0.997], ["N", 0.1703, 0.678, 0.0138], ["N", 0.3444, 0.0145, 0.0141], ["N", 0.1629, 0.1648, 0.0149], ["N", 0.3418, 0.5175, 0.0158], ["N", 0.5009, 0.8389, 0.0154], ["N", 0.5086, 0.3342, 0.0165], ["N", 0.6663, 0.6552, 0.0144], ["N", 0.8297, 0.99, 0.0117], ["N", 0.6831, 0.1745, 0.0141], ["N", 0.8403, 0.5038, 0.0135], ["N", 0.0082, 0.838, 0.0128], ["N", 0.016, 0.3425, 0.0116], ["Ga", 0.1671, 0.6681, 0.0558], ["Ga", 0.3346, 0.0012, 0.0563], ["Ga", 0.165, 0.1657, 0.0571], ["Ga", 0.3342, 0.503, 0.0571], ["Ga", 0.4993, 0.8335, 0.0568], ["Ga", 0.5022, 0.3337, 0.0576], ["Ga", 0.6671, 0.6647, 0.0565], ["Ga", 0.8327, 0.999, 0.0551], ["Ga", 0.6695, 0.1683, 0.0558], ["Ga", 0.834, 0.5003, 0.0556], ["Ga", 0.0015, 0.834, 0.0555], ["Ga", 0.0018, 0.3347, 0.055], ["N", 0.0, 0.5, 0.0701], ["N", 0.1667, 0.8333, 0.0701], ["N", 0.0, 0.0, 0.0701], ["N", 0.1667, 0.3333, 0.0701], ["N", 0.3333, 0.6667, 0.0701], ["N", 0.3333, 0.1667, 0.0701], ["N", 0.5, 0.5, 0.0701], ["N", 0.6667, 0.8333, 0.0701], ["N", 0.5, 0.0, 0.0701], ["N", 0.6667, 0.3333, 0.0701], ["N", 0.8333, 0.6667, 0.0701], ["N", 0.8333, 0.1667, 0.0701], ["Ga", 0.0, 0.5, 0.1125], ["Ga", 0.1667, 0.8333, 0.1125], ["Ga", 0.0, 0.0, 0.1125], ["Ga", 0.1667, 0.3333, 0.1125], ["Ga", 0.3333, 0.6667, 0.1125], ["Ga", 0.3333, 0.1667, 0.1125], ["Ga", 0.5, 0.5, 0.1125], ["Ga", 0.6667, 0.8333, 0.1125], ["Ga", 0.5, 0.0, 0.1125], ["Ga", 0.6667, 0.3333, 0.1125], ["Ga", 0.8333, 0.6667, 0.1125], ["Ga", 0.8333, 0.1667, 0.1125], ["N", 0.1667, 0.6667, 0.1264], ["N", 0.3333, 1.0, 0.1264], ["N", 0.1667, 0.1667, 0.1264], ["N", 0.3333, 0.5, 0.1264], ["N", 0.5, 0.8333, 0.1264], ["N", 0.5, 0.3333, 0.1264], ["N", 0.6667, 0.6667, 0.1264], ["N", 0.8333, 1.0, 0.1264], ["N", 0.6667, 0.1667, 0.1264], ["N", 0.8333, 0.5, 0.1264], ["N", 0.0, 0.8333, 0.1264], ["N", 1.0, 0.3333, 0.1264], ["Ga", 0.1667, 0.6667, 0.1688], ["Ga", 0.3333, 1.0, 0.1688], ["Ga", 0.1667, 0.1667, 0.1688], ["Ga", 0.3333, 0.5, 0.1688], ["Ga", 0.5, 0.8333, 0.1688], ["Ga", 0.5, 0.3333, 0.1688], ["Ga", 0.6667, 0.6667, 0.1688], ["Ga", 0.8333, 1.0, 0.1688], ["Ga", 0.6667, 0.1667, 0.1688], ["Ga", 0.8333, 0.5, 0.1688], ["Ga", 0.0, 0.8333, 0.1688], ["Ga", 1.0, 0.3333, 0.1688], ["N", 0.0, 0.5, 0.1826], ["N", 0.1667, 0.8333, 0.1826], ["N", 0.0, 0.0, 0.1826], ["N", 0.1667, 0.3333, 0.1826], ["N", 0.3333, 0.6667, 0.1826], ["N", 0.3333, 0.1667, 0.1826], ["N", 0.5, 0.5, 0.1826], ["N", 0.6667, 0.8333, 0.1826], ["N", 0.5, 0.0, 0.1826], ["N", 0.6667, 0.3333, 0.1826], ["N", 0.8333, 0.6667, 0.1826], ["N", 0.8333, 0.1667, 0.1826], ["Ga", 0.0, 0.5, 0.225], ["Ga", 0.1667, 0.8333, 0.225], ["Ga", 0.0, 0.0, 0.225], ["Ga", 0.1667, 0.3333, 0.225], ["Ga", 0.3333, 0.6667, 0.225], ["Ga", 0.3333, 0.1667, 0.225], ["Ga", 0.5, 0.5, 0.225], ["Ga", 0.6667, 0.8333, 0.225], ["Ga", 0.5, 0.0, 0.225], ["Ga", 0.6667, 0.3333, 0.225], ["Ga", 0.8333, 0.6667, 0.225], ["Ga", 0.8333, 0.1667, 0.225], ["N", 0.1667, 0.6667, 0.2389], ["N", 0.3333, 1.0, 0.2389], ["N", 0.1667, 0.1667, 0.2389], ["N", 0.3333, 0.5, 0.2389], ["N", 0.5, 0.8333, 0.2389], ["N", 0.5, 0.3333, 0.2389], ["N", 0.6667, 0.6667, 0.2389], ["N", 0.8333, 1.0, 0.2389], ["N", 0.6667, 0.1667, 0.2389], ["N", 0.8333, 0.5, 0.2389], ["N", 0.0, 0.8333, 0.2389], ["N", 1.0, 0.3333, 0.2389], ["H", 0.3333, 1.0, 0.261], ["H", 0.1667, 0.1667, 0.261], ["H", 0.3333, 0.5, 0.261], ["H", 0.5, 0.8333, 0.261], ["H", 0.6667, 0.6667, 0.261], ["H", 0.6667, 0.1667, 0.261], ["H", 0.8333, 0.5, 0.261], ["H", 0.0, 0.8333, 0.261], ["H", 1.0, 0.3333, 0.261], ["O", 0.6615, 0.31, 0.6463], ["Si", 0.6393, 0.7109, 0.7157], ["O", 0.4066, 0.2758, 0.7198], ["Lu", 0.2748, 0.0706, 0.7431], ["N", 0.6311, 0.1027, 0.8563], ["N", 0.0941, 0.5715, 0.8485], ["Lu", 0.1668, 0.2232, 0.6692], ["Lu", 0.7768, 0.513, 0.9321], ["N", 0.7855, 0.332, 0.7564], ["Lu", 0.4057, 0.8441, 0.6774], ["Si", 0.9101, 0.4669, 0.7366], ["N", 0.2999, 0.2795, 0.9058], ["Lu", 0.8252, 0.481, 0.8629], ["Lu", 0.6107, 0.3605, 0.74], ["N", 0.3235, 0.6894, 0.9585], ["Si", 0.3915, 0.4159, 0.7189], ["O", 0.7571, 0.8365, 0.7351], ["Lu", 0.1204, 0.4141, 0.881], ["Lu", 0.8001, 0.0722, 0.874], ["Lu", 0.4262, 0.6269, 0.7657], ["N", 0.3043, 0.1546, 0.6521], ["O", 0.7214, 0.6797, 0.6894], ["O", 0.8299, 0.5563, 0.7259], ["Lu", 0.8985, 0.7602, 0.7422], ["O", 0.7462, 0.0918, 0.701], ["Lu", 0.1531, 0.129, 0.8767], ["O", 0.01, 0.0009, 0.9565], ["N", 0.1625, 0.1465, 0.7725], ["O", 0.5044, 0.0174, 0.6486], ["Si", 0.1655, 0.5976, 0.9409], ["O", 0.6376, 0.5452, 0.6382], ["Lu", 0.4697, 0.4451, 0.8794], ["O", 0.5308, 0.0172, 0.9624], ["Lu", 0.1368, 0.5591, 0.6668], ["O", 0.2518, 0.6693, 0.7021], ["O", 0.6779, 0.0591, 0.7871], ["O", 0.0764, 0.9217, 0.892], ["O", 0.3985, 0.7908, 0.7539], ["O", 0.8129, 0.4616, 0.815], ["O", 0.3543, 0.665, 0.6467], ["O", 0.2762, 0.5192, 0.7967], ["O", 0.1289, 0.1557, 0.7139], ["O", 0.6593, 0.8367, 0.8611], ["O", 0.6077, 0.7521, 0.9636], ["O", 0.2993, 0.4462, 0.8534], ["Lu", 0.2812, 0.3255, 0.8043], ["Lu", 0.1338, 0.764, 0.8736], ["Lu", 0.3117, 0.6293, 0.835], ["N", 0.4978, 0.3497, 0.8036], ["Si", 0.6025, 0.2074, 0.8811], ["N", 0.6571, 0.3321, 0.9589], ["Lu", 0.865, 0.8023, 0.8663], ["O", 0.9598, 0.4324, 0.7053], ["Lu", 0.5157, 0.622, 0.661], ["O", 0.0896, 0.8675, 0.7208], ["N", 0.9981, 0.9973, 0.655], ["O", 0.2238, 0.9061, 0.9594], ["O", 0.479, 0.6529, 0.8983], ["O", 0.1388, 0.3731, 0.6464], ["O", 0.8578, 0.692, 0.9594], ["O", 0.9119, 0.6441, 0.8937], ["Lu", 0.2063, 0.7591, 0.7356], ["Lu", 0.4023, 0.894, 0.9294], ["O", 0.0325, 0.7938, 0.8355], ["O", 0.9317, 0.4852, 0.6478], ["Lu", 0.0412, 0.8389, 0.9358], ["O", 0.595, 0.6978, 0.7956], ["N", 0.5388, 0.5544, 0.7335], ["O", 0.4964, 0.1509, 0.7608], ["O", 0.358, 0.4372, 0.686], ["Lu", 0.6851, 0.8976, 0.8153], ["O", 0.7031, 0.5946, 0.8526], ["Lu", 0.7973, 0.9653, 0.6718], ["O", 0.9893, 0.2368, 0.7499], ["Lu", 0.1457, 0.9333, 0.675], ["N", 0.1745, 0.4621, 0.9258], ["N", 0.8723, 0.161, 0.9569], ["O", 0.0189, 0.5489, 0.9589], ["Si", 0.4295, 0.2215, 0.8315], ["N", 0.7638, 0.3218, 0.896], ["O", 0.4986, 0.127, 0.9097], ["Lu", 0.7792, 0.1344, 0.7456], ["O", 0.5498, 0.7664, 0.6973], ["O", 0.8356, 0.1416, 0.6456], ["O", 0.7682, 0.8091, 0.9069], ["O", 0.5736, 0.4782, 0.9207], ["N", 0.0058, 0.1961, 0.8919], ["Lu", 0.7813, 0.9301, 0.9458], ["N", 0.4573, 0.8483, 0.822], ["Lu", 0.4782, 0.1684, 0.6739], ["Lu", 0.6701, 0.2523, 0.7991], ["Si", 0.6201, 0.8047, 0.8955], ["O", 0.3505, 0.9844, 0.7024], ["O", 0.6591, 0.3305, 0.6979], ["Si", 0.4707, 0.9713, 0.8455], ["O", 0.1764, 0.7169, 0.9168], ["Lu", 0.4117, 0.5582, 0.9413], ["N", 0.9055, 0.9837, 0.8354], ["O", 0.2681, 0.3931, 0.7425], ["O", 0.0391, 0.5837, 0.7571], ["O", 0.4427, 0.08, 0.8216], ["N", 0.2533, 0.1576, 0.8339], ["Lu", 0.0876, 0.2359, 0.9365], ["N", 0.1739, 0.7818, 0.653], ["O", 0.2201, 0.8953, 0.7741], ["N", 0.3415, 0.3515, 0.9709], ["O", 0.6528, 0.823, 0.643], ["N", 0.6376, 0.95, 0.9118], ["N", 0.5383, 0.2934, 0.8606], ["Lu", 0.0152, 0.6342, 0.8048], ["Lu", 0.8078, 0.2699, 0.6743], ["Lu", 0.0708, 0.979, 0.8099], ["O", 0.8857, 0.718, 0.7859], ["Lu", 0.4356, 0.9508, 0.7826], ["O", 0.3568, 0.8982, 0.8713], ["Lu", 0.68, 0.5686, 0.8084], ["Lu", 0.7026, 0.1818, 0.9378], ["Si", 0.1245, 0.2248, 0.7452], ["Lu", 0.4428, 0.2708, 0.9373], ["Lu", 0.7632, 0.515, 0.6712]]}, "definitions": "The barrier for holes is the channel's valence edge less the insulator's, and that for electrons is the insulator's conduction edge less the channel's. By our own rule, the glass's valence edge passes over one filled level for every 20 anions, which in oxides usually puts it 0.2 to 0.7 eV under the highest, and with nitrogen can put it further. Its conduction edge passes over up to as many empty levels that are spread over fewer than ten atoms.", "run_times": ["r²SCAN and HSE06 on the channel's crystal (4 atoms): 11 s on 16 vCPUs (Intel Xeon).", "melt, quench and vibrations of the glass with PET-MAD, 6 runs (105 atoms): 986 to 1,504 s each on 4 vCPUs (Intel Xeon).", "r²SCAN relaxation of the glass in the DFT code, 6 runs (105 atoms): 162 to 919 s each on 16 vCPUs (AMD EPYC, Intel Xeon).", "levels of the glass in the DFT code, once with HSE06 and twice with dielectric-dependent PBE0, 6 runs (105 atoms): 546 to 1,003 s each on 16 vCPUs (AMD EPYC, Intel Xeon).", "melt and quench of the insulator on the channel with PET-MAD, 10 runs (288 atoms): 744 to 1,482 s each on 16 vCPUs (AMD EPYC, Intel Xeon).", "r²SCAN relaxation of the stack in the DFT code, 10 runs (378 atoms): 532 to 1,334 s each on 16 vCPUs (AMD EPYC, Intel Xeon)."]}